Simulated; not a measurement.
{"formula": "Pb2MgO5", "space_group": "Cmcm", "property": "relaxed structure and formation energy", "method": {"name": "r²SCAN", "program": "dft", "known_error": "On oxides and halides in our tests, it missed measured formation enthalpies by 0.07 eV per atom and volumes by 1% on average. Its competing phases and elements may have used any of our builds. Put on one zero, their energies agreed within 0.13 meV per atom in nine of ten, but about one magnetic run in fifty ended in another state."}, "notes": ["A learned potential took the relaxation's first steps, and DFT finished it. No distortion of lower symmetry was looked for, except any that an order of spins or orbitals brings, so the crystal may be unstable against one.", "The values with spin–orbit coupling rest on a further run, with no atom moved. All the others leave it out. In our tests on four compounds of Pb, formation energies lay 0.12 eV per atom below measured enthalpies on average without the coupling, and 0.03 below with it.", "The hull is built from a list of measured and predicted phases of these elements, in the same method. Most of those were relaxed by a learned potential and then loosely by DFT, which in a few left the potential's cell as it was.", "Without spin–orbit coupling, which lowers free atoms of Tl, Pb, Bi and Po, the cohesive energy is too high.", "A label such as O1 counts that element's sites, in the structure's order.", "The formation energy is relative to fcc Pb, hcp Mg and O₂ molecules.", "Our list of phases has no other structure of this formula, so none was compared."], "values": {"formation_energy_eV_per_atom": -1.433, "energy_above_hull_meV_per_atom": 48, "cohesive_energy_eV_per_atom": 4.13, "band_gap_eV": 0.73, "gap_is_direct": false, "least_direct_gap_eV": 1.02, "density_g_per_cm3": 7.4, "volume_Å3_per_atom": 14.55, "magnetic_order": "none", "formation_energy_with_spin_orbit_eV_per_atom": -1.372, "band_gap_with_spin_orbit_eV": 0.74, "least_direct_gap_with_spin_orbit_eV": 1.04, "dimensions_of_bonding": 3, "is_polar": false, "nearest_neighbours_Å": {"Mg–O": 2.01, "Pb–O": 2.11}, "neighbours": {"Pb": "6 O at 2.11 to 2.34 Å", "Mg": "6 O (2 at 2.01, 2 at 2.19 and 2 at 2.21 Å)", "O1": "2 Pb at 2.19 Å and 2 Mg at 2.21 Å", "O2": "1 Mg at 2.01 Å and 2 Pb at 2.11 and 2.14 Å", "O3": "3 Pb (2 at 2.17 and 1 at 2.34 Å) and 1 Mg at 2.19 Å"}, "shortest_distances_of_other_pairs_Å": {"Pb–Pb": 3.26, "Pb–Mg": 3.38}, "lowest_mixture_of_other_formulas": [{"formula": "PbMgO3", "space_group": "R3c", "share_of_atoms": 0.625, "formation_energy_eV_per_atom": -1.792, "structure_is_from": "Alexandria"}, {"formula": "PbO2", "space_group": "P4_2/mnm", "share_of_atoms": 0.375, "formation_energy_eV_per_atom": -0.964, "structure_is_from": "the Materials Project"}], "energy_above_that_mixture_meV_per_atom": 48}, "structure": {"cell": {"a": 4.118, "b": 10.811, "c": 10.458}, "sites": [["Pb", "8f", 0, 0.1353, 0.0693], ["Mg", "4c", 0, 0.8115, 0.25], ["O", "4c", 0, 0.2379, 0.25], ["O", "8f", 0, 0.054, 0.6178], ["O", "8f", 0, 0.3005, 0.575]], "relaxed_in": "r²SCAN", "before_relaxation": {"source": "a calculated one, made by putting other elements into a structure from the Materials Project or the Crystallography Open Database and relaxing it with the learned potential PET-OMat", "space_group": "Cmcm", "cell": {"a": 4.173, "b": 10.971, "c": 10.618}, "sites": [["Pb", "8f", 0, 0.1353, 0.069], ["Mg", "4c", 0, 0.8114, 0.25], ["O", "4c", 0, 0.2383, 0.25], ["O", "8f", 0, 0.054, 0.6179], ["O", "8f", 0, 0.299, 0.5769]]}}, "notes_on_the_results": {"notes": ["Through its 6 O, Pb shares edges with 3 Pb and 3 Mg, and corners with 3 Pb (Pb–O–Pb 119 to 143°) and 1 Mg. Through its 6 O, Mg shares edges with 6 Pb, and corners with 2 Pb and 2 Mg (Mg–O–Mg 138°).", "No moments survive from a start with parallel spins.", "The band gap is indirect, from a point near k = (0.42, 0.99, 0) to Γ. The least direct gap lies at Γ. Here k is in the reciprocal axes of the conventional cell.", "At its size, the gap in r²SCAN is typically 20 to 40% too narrow, by our tests, and can be under half the real one."]}, "run_times": {"relaxation_and_ground_state": ["r²SCAN single point, 3 runs (16 atoms): from 6 s (48 k-points) to 12 s (48 k-points, spin-polarised) on 4 vCPUs, summing to 28 s.", "r²SCAN relaxation (16 atoms, 80 k-points, 5 steps): 23 s on 4 vCPUs (Intel Xeon Platinum 8259CL).", "r²SCAN single point with band energies, 3 runs (16 atoms, 96 k-points): from 16 s (bands at 19 k-points) to 24 s (bands at 155 k-points) on 4 vCPUs, summing to 62 s.", "r²SCAN+SOC single point with band energies (16 atoms, 48 k-points, bands at 13 k-points): 19 s on 4 vCPUs (AMD EPYC).", "Together these used 8.8 vCPU-minutes."]}}